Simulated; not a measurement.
{"formula": "La3Mg5Ag2", "space_group": "P4/mbm", "property": "orbital make-up of the electronic states", "method": {"name": "r²SCAN, with Löwdin's projections of the states", "program": "our DFT code", "known_error": "In our tests on 61 crystals, our DFT code and VASP agreed within 0.05 eV on a centre and 1 point on a share nine times in ten, but another choice of orbitals often changes a share by 10 to 60% of itself, and typically moves a centre by 0.1 eV, or by 0.3 for an early metal's d and 0.7 for a metal's p."}, "notes": ["Our DFT code projects the states on free atoms' orbitals, made orthogonal by Löwdin's method, and our own script averages over energy, so counts and shares are approximate.", "A shell's centre is the mean energy of the middle 80% of its filled states, over all its element's atoms, and its marks are the means around their 10% and 90% points. Its count includes its share of the bonds, so a formally empty shell has one too.", "Energies are from the Fermi level, and states are counted down to −12 eV, or −17 for La 5d. A shell may have gaps between its marks, so its centre is a mean and needn't be a level. Weight in a distant band can pull a mark far out, and the centre too.", "Densities of states are of both spins, and are converged to about 5%, except beside narrow peaks and in dips. Those at the Fermi level are averaged over about 0.1 eV, so beside a steep edge they take in its tail.", "The rest of the states lies in shells that aren't named, such as most elements' outer s, or in no orbital, as between the atoms. Most metals' empty p shells aren't projected on, so their neighbours' counts and shares take in part of that weight.", "The d shell of La is wide enough to take in part of the neighbours' states, so its weight in the filled states and at the Fermi level can be too high.", "The f shell of La is empty in the free atom, so its count is mixed in from other states, and its weight in the filled states and at the Fermi level depends much on the projection."], "caution": "The crystal's structure or ground state is in some doubt; see the notes after the results.", "structure": {"cell": {"a": 10.888, "c": 4.508}, "sites": [["La", "2a", 0, 0, 0], ["La", "4g", 0.1796, 0.6796, 0], ["Mg", "2c", 0, 0.5, 0.5], ["Mg", "8j", 0.063, 0.224, 0.5], ["Ag", "4g", 0.3858, 0.8858, 0]], "relaxed_in": "r²SCAN", "starting_structure": "a calculated one from the Alexandria database"}, "values": {"filled_shells": {"La 5d": {"electrons_per_atom": 2.7, "centre_eV": -1.14, "lower_mark_eV": -3.5, "upper_mark_eV": -0.1}, "La 4f": {"electrons_per_atom": 0.1, "centre_eV": -0.77, "lower_mark_eV": -3.6, "upper_mark_eV": -0.1}, "Ag 4d": {"electrons_per_atom": 9.8, "centre_eV": -5.16, "lower_mark_eV": -5.4, "upper_mark_eV": -4.8}}, "states_at_the_fermi_level_per_eV_per_atom": 0.66, "mean_states_per_eV_per_atom_in_ranges_from_the_fermi_level": {"−1.5 to 0 eV": 0.65, "−0.3 to 0 eV": 1.0, "0 to 0.3 eV": 0.54, "0 to 1.5 eV": 0.77}, "shares_at_the_fermi_level_percent": {"La 5d": 61, "La 4f": 4, "Ag 4d": 1, "the rest": 34}, "states_at_the_fermi_level_per_eV_per_atom_of_its_element": {"La 5d": 1.34, "La 4f": 0.095, "Ag 4d": 0.035}}, "ground_state": {"method": "r²SCAN", "program": "our DFT code", "energy_above_hull_meV_per_atom": 19, "magnetic_order": "ferromagnetic", "kind_of_order_is_decided_in_this_method": false}, "notes_on_the_results": {"notes": ["Within 1.5 eV of the Fermi level the density of states, per eV and atom and averaged over about 0.1 eV, is highest (1.40) at the upper end of that range. Within 1.5 eV of the Fermi level it is lowest (0.35) at the lower end of that range.", "The remaining notes are on the crystal's structure and ground state.", "The magnetic order is undecided, since a rougher run with opposed spins, which are slight within the atomic spheres, ended near or below parallel spins and wasn't followed up. DFT often gives a metal weak moments that the real one lacks, so this one's may not be real."]}, "run_times": {"this_property": ["Our DFT code, r²SCAN single point with density of states (20 atoms, 128 k-points, 540-point k-mesh for the density of states, spin-polarised): 1.8 min on 16 vCPUs (AMD EPYC)."]}}